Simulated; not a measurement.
{"formula": "SrCeO2Br", "space_group": "Cmc2_1", "property": "refractive index and optical absorption", "method": {"name": "r²SCAN+U by independent particles, moved to HSE06's gap, without excitons, local fields, phonons or spin–orbit coupling", "program": "dft", "known_error": "We have no test on magnets, and in our tests on 54 other crystals with direct gaps over 1.2 eV, it missed the refractive index measured below the gap by 3% on average."}, "notes": ["Spin–orbit coupling, which is left out, splits a partly filled f shell, and may change the gap and this spectrum markedly.", "The onsets share the error of HSE06's gap. We have no test on such magnets, and in our tests on 44 magnetic insulators of 3d metals HSE06 missed the measured gap by 0.7 eV on average.", "The remaining notes are on the crystal's structure and ground state.", "An order of f orbitals can distort a crystal far more here than it really does.", "In our tests on UO₂, CeO₂ and CeF₃, the gap in r²SCAN+U was about 1 to 3 eV too narrow (against the measured gaps in Chen and Kaltsoyannis, J. Phys. Chem. C 126, 11426, 2022; Lukens et al., Chemical Science, 2023; and Itoh et al., Journal of Luminescence, 2009).", "r²SCAN+U can choose the wrong magnetic order, or give one to a crystal that really has none."], "caution": "Some of these results are doubtful; see the notes after them.", "structure": {"cell": {"a": 5.875, "b": 13.129, "c": 5.84}, "sites": [["Sr", "4a", 0, 0.089, 0], ["Ce", "4a", 0, 0.42, 0.0052], ["O", "8b", 0.2369, 0.4999, 0.2491], ["Br", "4a", 0, 0.2489, 0.477]], "relaxed_in": "r²SCAN+U (U = 1 eV on Ce)", "starting_structure": "a calculated one, made by putting other elements into a structure from the Materials Project or the Crystallography Open Database and relaxing it with the learned potential PET-OMat"}, "values": {"refractive_index_at_long_wavelengths": 1.87, "electronic_permittivity": 3.5, "refractive_index_at_589_nm": 1.92, "refractive_index_at_589_nm_by_polarisation": {"along a": 1.92, "along b": 1.88, "along c": 1.97}, "birefringence_at_long_wavelengths": 0.072, "birefringence_at_589_nm": 0.089, "abbe_number": null, "onset_of_direct_absorption_at_1_per_μm_eV": 2.87, "onset_above_band_gap_eV": 0.83, "onset_of_direct_absorption_at_10_per_μm_eV": 6.18, "direct_absorption_at_589_nm_per_μm": 0.094, "efficiency_of_an_ideal_solar_cell_0.5_μm_thick_by_direct_absorption_percent": 6.9}, "ground_state": {"method": "r²SCAN+U", "program": "dft", "energy_above_hull_meV_per_atom": 36, "magnetic_order": "ferromagnetic", "kind_of_order_is_decided_in_this_method": false}, "notes_on_the_results": {"notes": ["Every transition is moved up by 1.25 eV, which makes the least direct gap 2.07 eV, as in HSE06. The band gap in HSE06 is 2.03 eV, and without phonons nothing is absorbed between the two.", "The transition across r²SCAN+U's least direct gap, at Γ, is weak: its Kane energy 2|p|²/m is 0.03 eV, as a mean over polarisations (0.00 along a, 0.00 along b and 0.08 along c). That is summed over the 2 transitions within about 0.03 eV of the lowest. The first transition at that point whose mean Kane energy is 1 eV or more lies 3.01 eV higher.", "Direct absorption that is under 1 per μm, but can still matter in a thick piece, begins at the least direct gap of 2.07 eV.", "Some polarisation reaches 1 per μm at 2.83 eV, and at 3.10 eV all of them do, a spread of 0.27 eV. By axis, it is first reached at 3.10 eV along a, 2.83 eV along b and 2.85 eV along c.", "Up to 9 eV, the mean ε₂, smoothed by 0.1 eV, has a peak of 0.33 at 3.2 eV.", "Light of 589 nm lies above the direct gap, so the index there is the real part of a complex one, which we haven't tested and which can change fast with the wavelength. The mean index rises by 0.0300 from 656 to 486 nm, for an Abbe number of 30.7, which doesn't count, since the crystal absorbs at or near those wavelengths.", "Sunlight (AM1.5G) offers 13.8 mA/cm² above the band gap of 2.03 eV, of which a film 500 nm thick on a mirror, with no reflection at its front, absorbs 4.4. With only the radiative loss of a perfect absorber with that gap, a film's efficiency would be 6.9%. That is as uncertain as the absorption near the edge.", "The shift exceeds the gap that it corrects, so the strength of the absorption near the edge is uncertain. Where that absorption is strong, the index is uncertain too, even at long wavelengths. In a magnet one shift for all transitions is crude, and those within an ion's own shell, which colour many such crystals, are missing. r²SCAN+U misplaces the f levels of Ce, so the transitions from or to them are unreliable.", "The remaining notes are on the crystal's structure and ground state.", "The crystal's relaxation began in space group Cmcm with 10 atoms in the primitive cell, and didn't keep that symmetry.", "The magnetic order is undecided, since the lowest states are too close to rank with confidence.", "The gap depends on the order: in r²SCAN+U and on the same k-points, another state, with opposed spins and no net moment, has a gap that is 0.06 eV wider."]}, "run_times": {"this_property": ["HSE06 single point with band energies (10 atoms, 36 k-points, bands at 3 k-points, spin-polarised): 7.3 min on 16 vCPUs (Intel Xeon).", "r²SCAN+U single point with independent-particle optics, 2 runs (10 atoms, 270 k-points, spin-polarised): 82 s (1 k-point for the optics, 49 empty bands) and 10 min (77 empty bands, k·p interpolation between the k-points) on 16 vCPUs (Intel Xeon).", "Together these used 5.0 vCPU-hours."]}}